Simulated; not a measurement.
{"formula": "CsReCl6", "space_group": "C2/c", "property": "orbital make-up of the electronic states", "method": {"name": "r²SCAN+rVV10, with Löwdin's projections of the states", "program": "our DFT code", "known_error": "In our tests on 61 crystals, our DFT code and VASP agreed within 0.05 eV on a centre and 1 point on a share nine times in ten, but another choice of orbitals often changes a share by 10 to 60% of itself, and typically moves a centre by 0.1 eV, or by 0.3 for an early metal's d and 0.7 for a metal's p."}, "notes": ["Our DFT code projects the states on free atoms' orbitals, made orthogonal by Löwdin's method, and our own script averages over energy, so counts and shares are approximate.", "A shell's centre is the mean energy of the middle 80% of its filled states, over all its element's atoms, and its marks are the means around their 10% and 90% points. Its count includes its share of the bonds, so a formally empty shell has one too.", "Energies are from the Fermi level, and states are counted down to −12 eV, or −17 for Cs 5p and Cl 3p. A shell may have gaps between its marks, so its centre is a mean and needn't be a level. Weight in a distant band can pull a mark far out, and the centre too.", "Densities of states are of both spins, and are converged to about 5%, except beside narrow peaks and in dips. Those at the Fermi level are averaged over about 0.1 eV, so beside a steep edge they take in its tail.", "The empty d shell of Cs isn't projected on, though those of Ca, Sr and Ba are. So the other atoms' figures take in part of that weight, and can read up to about a fifth higher than they would beside one of those three.", "The rest of the states lies in shells that aren't named, such as most elements' outer s, or in no orbital, as between the atoms. Most metals' empty p shells aren't projected on, so their neighbours' counts and shares take in part of that weight.", "These states are calculated without spin–orbit coupling, which would split Cs 5p and Re 5d.", "The remaining notes are on the crystal's structure and ground state.", "Without a U, r²SCAN+rVV10 can turn an insulating oxide or halide with moments into a metal.", "The magnetic orders were compared without spin–orbit coupling, which is strong on Re, and can change which is lowest.", "r²SCAN+rVV10 can give a metal moments that are too large, or that the real one lacks, and can choose the wrong order."], "caution": "The crystal's structure or ground state is in some doubt; see the notes after the results.", "values": {"filled_shells": {"Cs 5p": {"electrons_per_atom": 6.0, "centre_eV": -6.89, "lower_mark_eV": -7.0, "upper_mark_eV": -6.1}, "Re 5d": {"electrons_per_atom": 4.8, "centre_eV": -3.82, "lower_mark_eV": -5.2, "upper_mark_eV": -0.2}, "Cl 3p": {"electrons_per_atom": 5.3, "centre_eV": -2.77, "lower_mark_eV": -5.0, "upper_mark_eV": -1.4}}, "states_at_the_fermi_level_per_eV_per_atom": 0.63, "mean_states_per_eV_per_atom_in_ranges_from_the_fermi_level": {"−1.5 to 0 eV": 0.53, "−0.3 to 0 eV": 0.7, "0 to 0.3 eV": 0.41, "0 to 1.5 eV": 0.25}, "shares_at_the_fermi_level_percent": {"Re 5d": 50, "Cl 3p": 48, "the rest": 2}, "states_at_the_fermi_level_per_eV_per_atom_of_its_element": {"Re 5d": 2.5, "Cl 3p": 0.4}}, "structure": {"cell": {"a": 11.824, "b": 6.148, "c": 12.128, "beta": 101.68}, "sites": [["Cs", "4e", 0, 0.1089, 0.25], ["Re", "4c", 0.25, 0.25, 0], ["Cl", "8f", 0.0781, 0.3893, 0.8983], ["Cl", "8f", 0.1536, 0.0596, 0.5393], ["Cl", "8f", 0.2139, 0.4185, 0.1609]], "relaxed_in": "r²SCAN+rVV10", "starting_structure": "a calculated one from the Open Quantum Materials Database"}, "ground_state": {"method": "r²SCAN+rVV10", "program": "our DFT code", "energy_above_hull_meV_per_atom": 1, "magnetic_order": "ferromagnetic"}, "notes_on_the_results": {"notes": ["Within 1.5 eV of the Fermi level the density of states, per eV and atom and averaged over about 0.1 eV, is highest (2.06) at −1.45 eV. It stays above half of that from −2.53 to −1.23 eV, which reaches beyond those 1.5 eV. Unaveraged, it is under 0.002, as in a gap or a very light band, from about −1.17 to −0.42 eV.", "The remaining notes are on the crystal's structure and ground state.", "Spin–orbit coupling takes the ground state's density of states at the Fermi level from 0.63 to 0.42 per eV per atom. So large a change may come from a sharp peak, and is then unreliable."]}, "run_times": {"this_property": ["Our DFT code, r²SCAN+rVV10 single point with density of states (16 atoms, 147 k-points, 864-point k-mesh for the density of states, spin-polarised): 5.3 min on 16 vCPUs (Intel Xeon)."]}}